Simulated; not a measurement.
{"formula": "Ba4InGa", "space_group": "P4/mmm", "property": "relaxed structure and formation energy", "method": {"name": "r²SCAN+rVV10", "program": "dft", "known_error": "On layered crystals in our tests, it missed measured formation enthalpies by 0.08 eV per atom and volumes by 1.9% on average. Its competing phases and elements may have used any of our builds. Put on one zero, their energies agreed within 0.13 meV per atom in nine of ten, but about one magnetic run in fifty ended in another state."}, "notes": ["A learned potential took the relaxation's first steps, and DFT finished it. No distortion of lower symmetry was looked for, except any that an order of spins or orbitals brings, so the crystal may be unstable against one.", "The hull is built from a list of measured and predicted phases of these elements, in the same method. Most of those were relaxed by a learned potential and then loosely by DFT, which in a few left the potential's cell as it was.", "The states at the Fermi level are averaged over about 0.1 eV.", "A label such as Ba1 counts that element's sites, in the structure's order.", "The formation energy is relative to bcc Ba, fcc In and α-Ga.", "Our list of phases has no other structure of this formula, so none was compared."], "caution": "Some of these results are doubtful; see the notes after them.", "values": {"formation_energy_eV_per_atom": -0.362, "energy_above_hull_meV_per_atom": 45, "cohesive_energy_eV_per_atom": 2.79, "band_gap_eV": 0.0, "states_at_fermi_level_per_eV_per_atom": 0.6, "unenhanced_sommerfeld_coefficient_mJ_per_K2_per_mol_of_atoms": 1.41, "density_g_per_cm3": 4.52, "volume_Å3_per_atom": 44.91, "magnetic_order": "antiferromagnetic", "kind_of_order_is_decided_in_this_method": true, "net_moment_μB_per_formula_unit": 0.0, "dimensions_of_bonding": 2, "is_polar": false, "nearest_neighbours_Å": {"Ba–Ga": 3.48, "Ba–In": 3.6}, "neighbours": {"Ba1": "4 Ga at 3.48 Å and 5 Ba (1 at 3.64 and 4 at 4.20 Å)", "Ba2": "4 In at 3.60 Å and 5 Ba (1 at 4.06 and 4 at 4.20 Å)", "In": "8 Ba at 3.60 Å [cube]", "Ga": "8 Ba at 3.48 Å [cube]"}, "lowest_mixture_of_other_formulas": [{"formula": "Ba28In11", "space_group": "Imm2", "share_of_atoms": 0.591, "formation_energy_eV_per_atom": -0.398, "structure_is_by_analogy": true}, {"formula": "Ba3Ga2", "space_group": "C2/c", "share_of_atoms": 0.364, "formation_energy_eV_per_atom": -0.416, "structure_is_by_analogy": true}, {"formula": "Ba8Ga7", "space_group": "P2_13", "share_of_atoms": 0.045, "formation_energy_eV_per_atom": -0.475, "structure_is_from": "the Materials Project"}], "energy_above_that_mixture_meV_per_atom": 45}, "structure": {"cell": {"a": 4.198, "c": 15.289}, "sites": [["Ba", "2g", 0, 0, 0.3808], ["Ba", "2h", 0.5, 0.5, 0.1329], ["In", "1a", 0, 0, 0], ["Ga", "1d", 0.5, 0.5, 0.5]], "relaxed_in": "r²SCAN+rVV10", "before_relaxation": {"source": "a calculated one from the Alexandria database", "space_group": "P4/mmm", "cell": {"a": 4.263, "c": 15.16}, "sites": [["Ba", "2g", 0, 0, 0.3767], ["Ba", "2h", 0.5, 0.5, 0.134], ["In", "1a", 0, 0, 0], ["Ga", "1d", 0.5, 0.5, 0.5]]}}, "notes_on_the_results": {"notes": ["The strongest bonds, judged by their lengths, form layers, and the shortest contact between those is Ba–Ba at 4.81 Å.", "The relaxed crystal is itself among the listed phases, one from Alexandria.", "DFT often gives a metal weak moments that the real one lacks, so this one's may not be real."]}, "run_times": {"relaxation_and_ground_state": ["The learned potential PET-MAD, first guess at the structure, which DFT may not use (6 atoms): 12 s on 4 vCPUs (AMD EPYC).", "r²SCAN+rVV10 single point, 4 runs (6 atoms): from 10 s (144 k-points, light settings) to 43 s (200 k-points, spin-polarised, light settings) on 4 vCPUs (AMD EPYC), summing to 1.7 min.", "r²SCAN+rVV10 single point, 6 runs (spin-polarised, light settings): from 8 s (12 atoms, 72 k-points) to 44 s (24 atoms, 50 k-points) on 16 vCPUs (AMD EPYC), summing to 1.8 min.", "r²SCAN+rVV10 relaxation, 4 runs (spin-polarised): from 29 s (12 atoms, 196 k-points, 4 steps) to 52 s (6 atoms, 392 k-points, 5 steps) on 16 vCPUs (AMD EPYC), summing to 2.8 min.", "r²SCAN+rVV10 single point with band energies (12 atoms, 196 k-points, bands at 63 k-points, spin-polarised): 32 s on 16 vCPUs (AMD EPYC).", "Together these used 90 vCPU-minutes."]}}